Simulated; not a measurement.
{"formula": "La2Co2Si2C", "space_group": "C2/m", "property": "altermagnetism and spin splitting", "method": {"name": "r²SCAN", "program": "dft", "known_error": "Its classing of a given order agreed with a second analysis for all 137 antiferromagnets in our tests, so it is as sure as the calculated order and structure."}, "notes": ["In the calculated order, spins are opposed in half of the Co–Co pairs at 2.95 Å and in all at 3.55 Å. The real crystal's pattern can be another.", "The remaining notes are on the crystal's structure and ground state.", "r²SCAN puts the magnetic metals Cr, Fe and Co too low in energy beside many of their compounds, so one that has been made can seem unstable, most of all where that element is among its competing phases.", "r²SCAN can give a metal moments that are too large, or that the real one lacks, and can choose the wrong order."], "structure": {"cell": {"a": 10.983, "b": 3.981, "c": 7.098, "beta": 126.91}, "sites": [["La", "4i", 0.4406, 0, 0.6902], ["Co", "4i", 0.1847, 0, 0.0701], ["Si", "4i", 0.1921, 0, 0.7556], ["C", "2a", 0, 0, 0]], "relaxed_in": "r²SCAN", "starting_structure": "a calculated one from the Alexandria database"}, "values": {"is_altermagnet": false, "largest_spin_moment_within_a_sphere_μB": 0.55}, "ground_state": {"method": "r²SCAN", "program": "dft", "energy_above_hull_meV_per_atom": 9, "magnetic_order": "antiferromagnetic"}, "notes_on_the_results": {"notes": ["It isn't an altermagnet, since a translation takes one spin's atoms to the other's, which makes the two spins' bands the same at every k-point. None of the orders that were searched is one."]}}